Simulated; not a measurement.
{"formula": "MnAu7", "space_group": "Fm-3m", "property": "electric field gradients and quadrupole couplings", "method": {"name": "r²SCAN", "program": "our DFT code", "known_error": "These runs use our DFT code's usual PAW data, as the ground state did."}, "notes": ["The gradients are for atoms at rest. Vzz is the tensor's principal value of largest size. A coupling is the size of eQVzz/h, for the isotope's tabulated quadrupole moment Q (Stone, IAEA, INDC(NDS)-0833, 2021). A site's number counts its element's sites in the structure's order.", "Spin–orbit coupling is left out, which can move the gradients at and beside Au. In our tests it moved some heavy elements' by next to nothing, and Bi's in Bi₂Se₃ by over half.", "The remaining notes are on the crystal's structure and ground state.", "r²SCAN can give a metal moments that are too large, or that the real one lacks, and can choose the wrong order."], "caution": "Some of these results are doubtful; see the notes after them.", "values": {"sites": {"Mn": {"Vzz_1e21_V_per_m2": -0.13, "asymmetry": 0.0, "isotope": "55Mn", "quadrupole_coupling_size_MHz": 1.01, "highest_NQR_line_MHz": 0.304}, "Au1": {"Vzz_1e21_V_per_m2": -0.18, "asymmetry": 0.0, "Vzz_axis": "along ⟨100⟩", "isotope": "197Au", "quadrupole_coupling_size_MHz": 2.37, "highest_NQR_line_MHz": 1.19}, "Au2": {"Vzz_1e21_V_per_m2": 8.77, "asymmetry": 0.06, "Vzz_axis": "along ⟨110⟩ (towards a neighbouring Mn)", "isotope": "197Au", "quadrupole_coupling_size_MHz": 116, "highest_NQR_line_MHz": 58.0}}}, "structure": {"cell": {"a": 8.223}, "sites": [["Mn", "4a", 0, 0, 0], ["Au", "4b", 0.5, 0.5, 0.5], ["Au", "24d", 0, 0.25, 0.25]], "relaxed_in": "r²SCAN", "starting_structure": "a calculated one from the Alexandria database"}, "ground_state": {"method": "r²SCAN", "program": "our DFT code", "energy_above_hull_meV_per_atom": 43, "magnetic_order": "antiferromagnetic"}, "repeats": [{"of": "a calculation of field gradients", "report": ["Electric field gradients at Au, by VASP in r²SCAN, for the crystal at rest. Vzz is the tensor's principal value of largest size, in 10²¹ V/m², and η its asymmetry. C_Q is the size of eQVzz/h, for ¹⁹⁷Au, which has spin 3/2 and Q = +547 mb. Every atom is held where it was in our DFT code's calculation of the field gradients.", "Au1: Vzz = −0.186 along ⟨100⟩ and η = 0, so ¹⁹⁷Au has C_Q = 2.46 MHz and its NQR line at 1.23 MHz.", "Au2: Vzz = +6.96 to +7.67 along ⟨110⟩ (towards a neighbouring Mn) and η = 0.01 to 0.06, so ¹⁹⁷Au has C_Q = 92 to 101 MHz and its NQR line at 46.1 to 50.7 MHz.", "Of these sites Au2 counts, since its gradient is the largest.", "Vzz at other sites: Mn −0.13.", "Spin–orbit coupling is left out, which can move the gradients at and beside Au.", "The printed symmetry would allow no gradient at Au1, but the magnetic order, or a distortion too slight to be printed, breaks that symmetry.", "The number of sites follows from the structure, which the repeat holds, so it isn't checked.", "In our repeats of about 150 crystals, VASP's gradients of over 10²¹ V/m² at Os to Hg differed in size from those of our DFT code by a median 19%, and were the larger four times in five."]}], "notes_on_the_results": {"notes": ["At Au1, a coarser mesh of k-points changes the gradient by 14%.", "By Löwdin's projections in our DFT code, Au1's d orbitals hold 9.79 electrons, and dxy + dx²−y² − (dxz + dyz)/2 − dz² is 0.00, with z along the axis of Vzz; Au2's d orbitals hold 9.76 electrons, and dxy + dx²−y² − (dxz + dyz)/2 − dz² is +0.02, with z along the axis of Vzz. These counts move charge from anions to cations, so they compare only between sites with like neighbours, and to about 0.03 electron. A positive imbalance makes Vzz more positive, but uneven p orbitals, which aren't counted, often outweigh it.", "The structure's symmetry would allow no gradient at Au1, but the magnetic order, or a distortion too slight to be shown, breaks that symmetry.", "The gradient at Au1 and Au2 is less sure than the known error says. Those of linear gold(I) were 11 to 38% too small, and those of square-planar gold(III) up to 1.9 mm/s off, most of all where the measured one is near zero.", "At Mn, a coarser mesh of k-points may change the gradient by up to a quarter, or by 0.04 × 10²¹ V/m² where it is small.", "The gradients are those of the magnetic state, whose order, uneven filling of the orbitals or slight distortion can give a site a gradient or an asymmetry that the structure's symmetry forbids. Where it makes a site's atoms differ, the largest is given. Vzz runs from +8.13 to +8.77 at Au2. An NQR line leaves out the hyperfine field of that order, which would split it.", "The remaining notes are on the crystal's structure and ground state.", "Another structure of this formula, one from Alexandria in space group I4/mmm, lies 34 meV per atom below the crystal."]}, "run_times": {"this_property": ["Our DFT code, r²SCAN single point with electric field gradients (16 atoms, 640 k-points, spin-polarised): 48 s on 16 vCPUs (Intel Xeon).", "Our DFT code, r²SCAN single point with electric field gradients on a coarser k-mesh as a check (16 atoms, 360 k-points, spin-polarised): 4.3 min on 4 vCPUs (Intel Xeon).", "Our DFT code, r²SCAN single point (16 atoms, 360 k-points, spin-polarised): 41 s on 16 vCPUs (AMD EPYC).", "Together these used 41 vCPU-minutes."]}}